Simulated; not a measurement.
{"property": "core-level binding energies and their shifts (XPS)", "surface": "amorphous SiO₂ with 2.1 OSiMe₃ and 2.1 OH per nm²", "species": "AcOH (acetic acid), after a reaction on the surface. It has become C3H7O2 (with CH3 from the slab, bonded to the surface's Si). Within the slab 1 Si–C bond opened.", "structure_from": "r²SCAN+rVV10 in our DFT code relaxed it, after a search with a learned potential. That search was for the whole adsorbate and met this product on the way, so other products may lie lower, and the barrier to it wasn't calculated. In that functional it lies at -1.24 eV from the clean slab and the free adsorbate.", "series": ["Core levels of the products of the adsorption of the carboxylic acids, RCOOH, on amorphous SiO₂ with 2.1 OSiMe₃ and 2.1 OH per nm², changing the group R", "Core levels of the products of the adsorption of AcOH on amorphous SiO₂, changing how the surface is ended"], "slab": "The slab was cut from a glass that the learned potential PET-MAD-S 1.6 quenched from the melt, and that r²SCAN+rVV10 relaxed to zero stress. Its lower part is held, and the cut bonds there are capped with H or OH. That potential chose which silanols to condense, and annealed the top, and r²SCAN+rVV10 then chose among several forms. SiMe₃ took the place of H in half of the silanols. Here its cell has 62 O, 32 Si, 40 H and 11 C in all, on 1.45 nm², which makes 0.69 of the added species per nm². This is one patch of 1.5 nm² of one glass, whose sites differ from each other and from other patches'. It has strained small rings, and hollows about 5 Å deep. The clean face is metastable, as a rearranged form of a slab of 137 atoms lies about 0.1 eV lower in r²SCAN+rVV10.", "definition": "A binding energy is the energy that takes one electron out of that atom's core shell, with the other electrons relaxed and the nuclei held, as in the main line of an X-ray photoelectron spectrum (XPS). It counts from the clean face's vacuum level, with the substrate's own lines held where they are on the clean face, as spectra are aligned in practice. A measured spectrum counts from the sample's Fermi level, and so lies several eV lower, so it's the distances between the lines here, the substrate's included, that compare with one. A shift is this line less the other, so that a positive one is a higher binding energy. Its initial-state part is the change in the depth of the shell's Kohn–Sham level without a hole, and its final-state part is the rest, which is negative where the hole is better screened. Satellites, multiplets and vibrations are left out.", "method": "Plane-wave PAW DFT in VASP 6.6.1, in r²SCAN, HSE06 and PBEsol, all on that one structure, with a cutoff of 450 eV, real-space projectors, Gaussian smearing of 0.05 eV, the Γ point, and the Coulomb kernel cut off across the vacuum. The PAW files are O, Si_GW, H and C. Each energy is the difference of two self-consistent total energies, with and without the hole (ΔSCF). The hole is spherical and has no spin, and the rest of the core is frozen. The runs have no spin. The electron leaves the slab. Our own classical correction turns the thin slab, with a hole in every cell, into a thick solid with one hole. It treats the hole as a charge in a layered dielectric (after Komsa and Pasquarello, Phys. Rev. Lett. 110, 095505, 2013), whose permittivity is the slab's own answer to a field in r²SCAN. With a hole the bands' fillings are held, with few or no empty bands, so VASP's warnings of too few bands and of their order are expected. The energy is minimised until a step gains under 3 meV, or for at most 16 steps (twice, if those still gain over 30), in PBEsol from the ground state's orbitals, and then in each other functional from the last one's. That aims at the state which grows out of the ground state, though where the hole pulls an empty level down, electrons can drift into it. Charges are Bader's, from critic2, and count the hole's own. They're only a rough guide to a shift, since a hole makes its atom's basin swell, and the border between two atoms of one element moves easily. So a species' gain of Bader electrons overstates what the hole draws from the slab, most of all where its atom is bonded to the surface. A bond here is a distance within about 0.4 Å of the sum of two covalent radii.", "scale": "The calculation gives only differences, so each functional is made to match one measured line of each element, which no shift depends on: O 1s at 539.9 eV in H2O gas (as given by Ozaki et al., 2016); C 1s at 290.84 eV in CH4 gas (as given by Wang and Chong, 2025); Si 2p3/2 at 107.1 eV in SiH4 gas (our estimate from the 107.3 eV that Ozaki et al., 2016 give for Si 2p, which we take for the doublet's centre).", "known_errors": "Our lab check was on OH, water and small molecules on oxides, half of them on TiO₂. r²SCAN missed 14 measured shifts between two lines of one element in one sample by 0.30 eV on average, or 11% of their mean size (HSE06 by 0.31 eV and PBEsol by 0.29 eV), and by 1.1 at most, and had the right sign in 14 of the 14 of 0.2 eV or more. It missed 4 distances between lines of unlike elements by 0.34 eV on average, or 0.16% (HSE06 by 0.26 eV and PBEsol by 0.53 eV), and by 0.5 at most. That met our own marks. It had no case like this one, with such a species on this sort of substrate, so these values' errors may be larger. On the molecules by which we chose the PAW files, r²SCAN's shifts differed on average from those of all-electron PySCF, whose whole core relaxes, by 0.03 eV for O (2%; 8 molecules; 0.05 eV in the final-state part alone), 0.05 eV for C (1%; 10 molecules; 0.03 eV in the final-state part alone) and 0.18 eV for Si (7%; 6 molecules; 0.11 eV in the final-state part alone). In tests on a few insulators and semiconductors, a line moved by 0.03 eV on average and 0.16 at most with the holes twice as far apart, at the same coverage (21 holes, in PBEsol); by 0.03 eV on average and 0.10 at most with a thicker slab (9 holes, in PBEsol); by 0.01 eV on average and 0.08 at most with a finer k-mesh (15 holes, in PBEsol); by 0.03 eV on average and 0.13 at most with a cutoff of 600 eV and exact projectors (9 holes, in r²SCAN). Between our thin slabs of one compound, the distance of the substrate's own lines from each other varies by up to about 0.4 eV (0.7 in SrTiO₃). No shift of a surface species from a free molecule was checked against measurements, and such a one also has the error of the face's vacuum level. The lines are for this coverage, and include the field of the species in the other cells. In three PBEsol tests outside metals, a quarter of the coverage moved a line by 0.14 to 0.37 eV, or 14 to 27% of the species' change to the vacuum level. A line also depends on its structure: bonds 0.02 Å shorter moved one molecule's Hf 4f by 0.22 eV.", "substrate": {"about": "Its own lines are of a hole on one atom near the clean slab's middle, which is only 7 Å under its outermost atoms, moved by their initial-state shifts to the mean of that element's atoms there.", "binding_energy_eV": {"Si 2p3/2": {"r²SCAN": 108.38, "HSE06": 108.42, "PBEsol": 108.13}, "O 1s": {"r²SCAN": 537.58, "HSE06": 537.54, "PBEsol": 537.54}}, "standard_deviation_of_those_atoms'_levels_in_r²SCAN_eV": {"Si": 0.18, "O": 0.16}, "electronic_permittivity_in_the_slab's_middle_in_r²SCAN": 2.3, "change_of_the_vacuum_level_from_the_clean_face's_in_r²SCAN_eV": 0.14}, "lines": [{"line": "O 1s", "atom": "O1", "which_is": "O in C2H4O2, bonded to C, and to Si of the surface", "atoms_like_it_with_itself": 1, "bond_lengths_ang": {"C": [1.43], "surface Si": [1.64]}, "height_over_the_clean_face's_outermost_heavy_atom_ang": -0.7, "binding_energy_eV": {"r²SCAN": 536.53, "HSE06": 536.51, "PBEsol": 536.57}, "shifts": [{"from": "the substrate's own line", "eV": {"r²SCAN": -1.05, "HSE06": -1.04, "PBEsol": -0.97}, "initial-state_part_in_r²SCAN_eV": -1.02, "final-state_part_in_r²SCAN_eV": -0.03}, {"from": "free AcOH's O bonded to C", "eV": {"HSE06": -1.69, "PBEsol": -1.69}, "initial-state_part_in_r²SCAN_eV": -0.37, "final-state_part_in_r²SCAN_eV": -1.29}], "in_r²SCAN": {"bader_charge_without_and_with_the_hole_e": [-1.41, -0.8], "species'_gain_of_bader_electrons_with_the_hole": 0.31, "correction_for_the_hole's_images_already_included_eV": 2.51}}, {"line": "C 1s", "atom": "C2", "which_is": "C in C2H4O2, bonded to 2 O and C, and to C of the surface", "atoms_like_it_with_itself": 1, "bond_lengths_ang": {"O": [1.41, 1.43], "C": [1.52], "surface C": [1.52]}, "height_over_the_clean_face's_outermost_heavy_atom_ang": 0.0, "binding_energy_eV": {"r²SCAN": 292.72, "HSE06": 292.83, "PBEsol": 292.69}, "shifts": [{"from": "free AcOH's C bonded to 2 O and C", "eV": {"r²SCAN": -2.54, "HSE06": -2.65, "PBEsol": -2.48}, "initial-state_part_in_r²SCAN_eV": -0.98, "final-state_part_in_r²SCAN_eV": -1.56}], "in_r²SCAN": {"bader_charge_without_and_with_the_hole_e": [1.06, -0.06], "species'_gain_of_bader_electrons_with_the_hole": 0.63, "correction_for_the_hole's_images_already_included_eV": 2.56}}, {"line": "O 1s", "atom": "O3", "which_is": "O in C2H4O2, bonded to H and C", "atoms_like_it_with_itself": 1, "bond_lengths_ang": {"H": [0.97], "C": [1.41]}, "hydrogen_bonds": ["donated to O, 1.94 Å from the H"], "height_over_the_clean_face's_outermost_heavy_atom_ang": -0.4, "binding_energy_eV": {"r²SCAN": 537.27, "HSE06": 537.26, "PBEsol": 537.24}, "shifts": [{"from": "the substrate's own line", "eV": {"r²SCAN": -0.32, "HSE06": -0.28, "PBEsol": -0.3}, "initial-state_part_in_r²SCAN_eV": -0.72, "final-state_part_in_r²SCAN_eV": 0.4}, {"from": "free AcOH's O bonded to H and C", "eV": {"r²SCAN": -2.87, "HSE06": -2.88, "PBEsol": -2.9}, "initial-state_part_in_r²SCAN_eV": -1.68, "final-state_part_in_r²SCAN_eV": -1.19}], "in_r²SCAN": {"bader_charge_without_and_with_the_hole_e": [-1.22, -0.75], "species'_gain_of_bader_electrons_with_the_hole": 0.27, "correction_for_the_hole's_images_already_included_eV": 2.51}}, {"line": "C 1s", "atom": "C4", "which_is": "C in C2H4O2, bonded to 3 H and C", "atoms_like_it_with_itself": 1, "bond_lengths_ang": {"H": [1.09, 1.09, 1.09], "C": [1.52]}, "height_over_the_clean_face's_outermost_heavy_atom_ang": 1.5, "binding_energy_eV": {"r²SCAN": 289.69, "HSE06": 289.71, "PBEsol": 289.66}, "shifts": [{"from": "free AcOH's C bonded to 3 H and C", "eV": {"r²SCAN": -1.89, "HSE06": -1.9, "PBEsol": -1.9}, "initial-state_part_in_r²SCAN_eV": -0.99, "final-state_part_in_r²SCAN_eV": -0.9}], "in_r²SCAN": {"bader_charge_without_and_with_the_hole_e": [0.1, -1.09], "species'_gain_of_bader_electrons_with_the_hole": 0.21, "correction_for_the_hole's_images_already_included_eV": 2.69}}, {"line": "Si 2p3/2", "atom": "Si5", "which_is": "surface Si bonded to O and 2 C, and to O of the species", "atoms_like_it_with_itself": 1, "bond_lengths_ang": {"O": [1.65], "C": [1.85, 1.85], "species O": [1.64]}, "height_over_the_clean_face's_outermost_heavy_atom_ang": -1.3, "binding_energy_eV": {"r²SCAN": 106.2, "HSE06": 106.22, "PBEsol": 106.07}, "shifts": [{"from": "the substrate's own line", "eV": {"r²SCAN": -2.19, "HSE06": -2.2, "PBEsol": -2.05}, "initial-state_part_in_r²SCAN_eV": -1.99, "final-state_part_in_r²SCAN_eV": -0.2}], "in_r²SCAN": {"bader_charge_without_and_with_the_hole_e": [3.01, 2.59], "correction_for_the_hole's_images_already_included_eV": 2.46}}, {"line": "C 1s", "atom": "C6", "which_is": "surface C bonded to 3 H, and to C of the species", "atoms_like_it_with_itself": 1, "bond_lengths_ang": {"H": [1.09, 1.09, 1.09], "species C": [1.52]}, "height_over_the_clean_face's_outermost_heavy_atom_ang": -0.3, "binding_energy_eV": {"r²SCAN": 289.54, "HSE06": 289.56, "PBEsol": 289.51}, "in_r²SCAN": {"bader_charge_without_and_with_the_hole_e": [0.01, -1.09], "correction_for_the_hole's_images_already_included_eV": 2.54}}], "agreement_of_the_functionals": {"shifts_whose_sign_they_agree_on": 7, "shifts_whose_sign_they_disagree_on": 0, "their_mean_span": "0.07 eV, or 4% of the shifts' mean size"}, "clean_face's_top_atoms'_binding_energies_in_r²SCAN_eV": ["C bonded to 3 H and Si, 0.3 Å deep: 289.12", "Si bonded to O and 3 C, 1.4 Å deep: 105.89", "O bonded to H and Si, 3.2 Å deep: 537.10", "O bonded to H and Si, 3.8 Å deep: 538.13", "O bonded to 2 Si, 4.9 Å deep: 537.47", "Si bonded to 4 O, 3.9 Å deep: 107.62", "Si bonded to 4 O, 4.1 Å deep: 108.18"], "structure": {"about": "In Å, with z along the outward normal. The atoms with lines are numbered, and the rest of the species and the slab's nearest atoms follow.", "cell_ang": [[12.048, 0.0, 0.0], [-0.184, 12.041, 0.0], [0.0, 0.0, 25.0]], "atoms": ["O1 0.00 0.00 0.00", "C2 -0.11 1.23 0.72", "O3 -1.29 1.91 0.36", "C4 -0.21 0.94 2.20", "Si5 -1.17 -1.00 -0.57", "C6 1.13 2.04 0.37", "H -0.24 1.87 2.77", "H 0.64 0.34 2.53", "H -1.13 0.39 2.41", "H -1.20 2.20 -0.56", "H 1.12 2.99 0.90", "H 2.03 1.49 0.64", "H 1.16 2.23 -0.70", "O -1.75 -0.46 -2.02", "C -2.64 -1.18 0.55", "C -0.27 -2.58 -0.92", "O -1.18 2.05 -2.50", "H -3.38 -1.82 0.06", "H 0.59 -2.38 -1.57", "H -3.10 -0.21 0.72", "H 0.10 -3.03 0.00", "H -0.91 -3.30 -1.43", "H -2.38 -1.62 1.51", "H -2.99 3.86 -1.69", "H -3.29 3.86 0.04", "Si -2.07 0.75 -3.00", "H -0.11 4.97 -1.08", "C -3.34 4.48 -0.86", "H -0.46 5.04 0.65", "Si -0.13 2.67 -3.56", "H 2.59 -1.07 -1.63", "C -0.54 5.59 -0.29", "H -2.24 -4.07 0.87"]}, "run_times": ["the ground state of a slab in VASP, in PBEsol and then r²SCAN and then HSE06, with its answer to a field (145 atoms): 1,028 s on 16 vCPUs (AMD EPYC).", "a core hole of a slab in VASP, in PBEsol and then r²SCAN and then HSE06, 6 runs (145 atoms): 601 to 999 s each on 16 vCPUs (AMD EPYC)."]}